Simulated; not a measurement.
{"formula": "GeS", "space_group": "Pmma", "property": "band gap", "method": {"name": "HSE06, without phonons or spin–orbit coupling, but for the values that name the coupling", "program": "dft"}, "notes": ["The change that spin–orbit coupling makes to the gap is from HSE06 made self-consistent with it.", "Coordinates of k are in the reciprocal axes of the conventional cell."], "caution": "The crystal's structure or ground state is in some doubt; see the notes after the results.", "structure": {"cell": {"a": 4.137, "b": 3.41, "c": 7.447}, "sites": [["Ge", "2e", 0.25, 0, 0.0912], ["S", "2f", 0.25, 0.5, 0.2855]], "relaxed_in": "r²SCAN+rVV10", "starting_structure": "a calculated one from the Alexandria database"}, "values": {"band_gap_eV": 0.63, "gap_type": "indirect", "valence_top_at": "zone-boundary point k = (0, 0, 0.5)", "conduction_bottom_at": "zone-boundary point k = (0, 0.5, 0.5)", "least_direct_gap_eV": 0.8, "least_direct_gap_at": "zone-boundary point k = (0, 0, 0.5)", "band_gap_with_spin_orbit_eV": 0.63, "least_direct_gap_with_spin_orbit_eV": 0.8}, "measured": ["Measured on GeS (orthorhombic, Pnma): band gap 1.65 eV (direct).", "Measured on GeS (orthorhombic, Pnma): band gap 1.8 eV.", "Measured on GeS (Pnma): band gap 1.8 eV (300 K).", "Measured on GeS (Pnma): smallest direct gap 1.6 eV (single crystal, room-temperature absorption).", "Measured on GeS (Pnma): smallest direct gap 1.59 eV (single crystal, 295 K, photoreflectance)."], "ground_state": {"method": "r²SCAN+rVV10", "program": "dft", "energy_above_hull_meV_per_atom": 50, "band_gap_eV": 0.0, "magnetic_order": "none"}, "notes_on_the_results": {"notes": ["The structure was relaxed as a metal's, since r²SCAN+rVV10 leaves it no gap.", "The remaining notes are on the crystal's structure and ground state.", "Another structure of this formula, a measured one (COD 2107064) in space group Pnma, lies 30 meV per atom below the crystal.", "The ground state's bands, in r²SCAN+rVV10, touch or overlap only slightly, and that functional can close a real gap."], "on_the_method": {"known_error": "In our tests on 27 semiconductors to which it gave under 1 eV, HSE06 missed the measured gap by 0.2 eV on average."}}, "run_times": {"this_property": ["HSE06 single point (4 atoms, 128 k-points): 9 s on 16 vCPUs (AMD EPYC).", "HSE06 single point with band energies (4 atoms, 128 k-points, bands at 4 k-points): 16 s on 16 vCPUs (Intel Xeon).", "r²SCAN+SOC single point with band energies (4 atoms, 120 k-points, with a search for the band edges over many further k-points): 7 s on 16 vCPUs (AMD EPYC).", "HSE06+SOC single point (4 atoms, 128 k-points): 34 s on 16 vCPUs (AMD EPYC).", "HSE06+SOC single point with band energies (4 atoms, 128 k-points, bands at 4 k-points): 75 s on 16 vCPUs (AMD EPYC).", "r²SCAN single point, 2 runs (4 atoms): 4 s (80 k-points) and 6 s (360 k-points) on 4 vCPUs (AMD EPYC).", "r²SCAN single point with band energies, 2 runs (4 atoms, 210 k-points): 5 s (bands at 26 k-points) and 8 s (bands at 211 k-points) on 4 vCPUs (AMD EPYC).", "Together these used 39 vCPU-minutes."]}}